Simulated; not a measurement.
{"formula": "GdFeO3", "space_group": "Pnma", "property": "a calculation that gave no result", "of": "the optical frequencies, with the atoms that move in each", "method": {"name": "lattice dynamics at Γ, starting from the crystal as relaxed in rVV10", "program": "VASP 6.6.1", "in_general": "The harmonic frequencies at the zone centre of the primitive cell are calculated in the ground state's own method and magnetic order, for a metal or an insulator. They leave out the longitudinal shift, anharmonicity and the rest of the zone, so they can't show that a crystal is stable. Against 15 or more crystals' measurements, r²SCAN's and HSE06's highest frequency was typically 2 or 3% off, more if soft. Our DFT code gives the force constants, or VASP the forces on displaced atoms, from which our own scripts take them. The scripts impose the crystal's symmetry and the acoustic sum rule, and find the modes."}, "notes": ["Its times may leave out other runs that it had begun."], "structure": {"cell": {"a": 5.711, "b": 7.699, "c": 5.374}, "sites": [["Gd", "4c", 0.0683, 0.25, 0.4826], ["Fe", "4a", 0, 0, 0], ["O", "4c", 0.465, 0.25, 0.605], ["O", "8d", 0.1959, 0.5538, 0.6946]], "relaxed_in": "rVV10", "starting_structure": "a measured one from the Crystallography Open Database"}, "notes_on_the_results": {"notes": ["The electrons settled in another magnetic state."]}, "run_times": {"this_calculation": ["VASP, rVV10 forces in one displaced cell for Γ phonons, 5 runs (20 atoms, 180 k-points, spin-polarised): 66 min to 4.0 h each on 16 vCPUs (AMD EPYC), summing to 12 h."]}}